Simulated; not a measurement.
{"formula": "Ba2ZnGa4Ge3", "space_group": "P-4m2", "property": "orbital make-up of the electronic states", "method": {"name": "r²SCAN, with Löwdin's projections of the states", "program": "our DFT code", "known_error": "In our tests on 61 crystals, our DFT code and VASP agreed within 0.05 eV on a centre and 1 point on a share nine times in ten, but another choice of orbitals often changes a share by 10 to 60% of itself, and typically moves a centre by 0.1 eV, or by 0.3 for an early metal's d and 0.7 for a metal's p."}, "notes": ["Our DFT code projects the states on free atoms' orbitals, made orthogonal by Löwdin's method, and our own script averages over energy, so counts and shares are approximate.", "A shell's centre is the mean energy of the middle 80% of its filled states, over all its element's atoms, and its marks are the means around their 10% and 90% points. Its count includes its share of the bonds, so a formally empty shell has one too.", "In our tests against measurement (in arXiv:1505.05245 and arXiv:2007.11150), r²SCAN put the d states of Zn and Cd 1.6 to 3.2 eV too high.", "Energies are from the Fermi level, and states are counted down to −17 eV. A shell may have gaps between its marks, so its centre is a mean and needn't be a level. Weight in a distant band can pull a mark far out, and the centre too.", "Densities of states are of both spins, and are converged to about 5%, except beside narrow peaks and in dips. Those at the Fermi level are averaged over about 0.1 eV, so beside a steep edge they take in its tail.", "The rest of the states lies in shells that aren't named, such as most elements' outer s, or in no orbital, as between the atoms. Most metals' empty p shells aren't projected on, so their neighbours' counts and shares take in part of that weight.", "The empty d shell of Ba is projected on for the shares, and not for the counts.", "The d shell of Ba is wide enough to take in part of the neighbours' states, so its weight at the Fermi level can be too high.", "These states are calculated without spin–orbit coupling, which would split Ba 5p."], "structure": {"cell": {"a": 4.701, "c": 10.235}, "sites": [["Ba", "2g", 0, 0.5, 0.245], ["Zn", "1a", 0, 0, 0], ["Ga", "1c", 0.5, 0.5, 0.5], ["Ga", "1d", 0, 0, 0.5], ["Ga", "2g", 0, 0.5, 0.8789], ["Ge", "1b", 0.5, 0.5, 0], ["Ge", "2g", 0, 0.5, 0.6239]], "relaxed_in": "r²SCAN", "starting_structure": "a calculated one from the Alexandria database"}, "values": {"filled_shells": {"Ba 5p": {"electrons_per_atom": 5.9, "centre_eV": -13.99, "lower_mark_eV": -14.2, "upper_mark_eV": -12.8}, "Zn 3d": {"electrons_per_atom": 10.0, "centre_eV": -7.44, "lower_mark_eV": -7.7, "upper_mark_eV": -7.1}, "Ga 4s": {"electrons_per_atom": 1.3, "centre_eV": -6.35, "lower_mark_eV": -10.3, "upper_mark_eV": -1.7}, "Ga 4p": {"electrons_per_atom": 2.3, "centre_eV": -3.64, "lower_mark_eV": -10.3, "upper_mark_eV": -0.7}, "Ge 4s": {"electrons_per_atom": 1.4, "centre_eV": -8.72, "lower_mark_eV": -10.9, "upper_mark_eV": -3.7}, "Ge 4p": {"electrons_per_atom": 3.0, "centre_eV": -3.44, "lower_mark_eV": -7.6, "upper_mark_eV": -1.1}}, "states_at_the_fermi_level_per_eV_per_atom": 0.26, "mean_states_per_eV_per_atom_in_ranges_from_the_fermi_level": {"−1.5 to 0 eV": 0.33, "−0.3 to 0 eV": 0.29, "0 to 0.3 eV": 0.26, "0 to 1.5 eV": 0.41}, "shares_at_the_fermi_level_percent": {"Ga 4p": 37, "Ge 4p": 18, "Ba 5d": 17, "Ga 4s": 13, "Ge 4s": 7, "the rest": 8}, "states_at_the_fermi_level_per_eV_per_atom_of_its_element": {"Ba 5d": 0.22, "Zn 3d": 0.008, "Ga 4s": 0.086, "Ga 4p": 0.24, "Ge 4s": 0.058, "Ge 4p": 0.16}}, "ground_state": {"method": "r²SCAN", "program": "our DFT code", "energy_above_hull_meV_per_atom": 70, "magnetic_order": "none"}, "notes_on_the_results": {"notes": ["Within 1.5 eV of the Fermi level the density of states, per eV and atom and averaged over about 0.1 eV, is highest (0.65) at −1.00 eV. It stays above half of that from −1.23 to −0.83 eV. Within 1.5 eV of the Fermi level it is lowest (0.14) at −0.70 eV."]}, "run_times": {"this_property": ["Our DFT code, r²SCAN single point with density of states, 2 runs (10 atoms, 256 k-points, 1,372-point k-mesh for the density of states): 37 to 41 s each on 16 vCPUs (AMD EPYC).", "Of these, the runs added for the analysis of the shells (methods run: r²SCAN) used 9.9 vCPU-minutes.", "Of these, the runs added for the analysis of the Fermi level (methods run: r²SCAN) used 11 vCPU-minutes.", "A calculation may also rest on runs that weren't added for it."]}}